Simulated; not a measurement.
{"series": "ZrO2 with n Mg on cation sites and n Mo on cation sites, in a cell of 32 formula units, stress-free", "what_changes": "the number n", "about": "These values are gathered from the members' own records, and the series may have further members that aren't given here. A pair of members is compared in the methods that have both. The methods disagree on it if two put it in opposite orders, each by more than any stated margin, and it's otherwise too close to tell if one is within that margin. Signs are counted likewise. A percentage is null where the mean size is within the margin. Agreement between methods doesn't show that they're right.", "quantities": [{"quantity": "the monoclinic (P2₁/c) phase's energy over the polar phase's, in meV per formula unit", "methods_and_checks": ["DFT, from structures that the learned potential PET-MAD proposed. Each semilocal functional has its own relaxations, and any other method is a single point on those of r²SCAN+rVV10. The nearest checks against measurements follow, for r²SCAN+rVV10. The tetragonal phase's energy over the monoclinic's at 0 K, against the heats of that change in hot HfO2 and ZrO2: 28% too high on 2 values (mark 30%); the change is 98% off. This missed our marks. Whether the dopants with which one lab found a high remanent polarisation (Y, La, Sr, Ba, Nd, Sm and Er) favour polar over monoclinic HfO2, at 6.25%, more than those with a low one (Al, Ga, In, Mg, Co and Ni): 42 of 42 pairs go the right way. This met our marks. The order within either group wasn't tested. Which way HfO2's phases move with more Y, Sr, Ba, Mg or Ce, against experiment: 5 of 6 go the right way. This met our marks. The wrong one is Mg's."], "members": [{"member": "n = 0 (Zr32O64)", "r²SCAN+rVV10": -34.2, "r²SCAN": -50.4, "PBEsol": -52.7, "LDA": -39.5, "HSE06": -62.7, "RPA@r²SCAN": -39.3}, {"member": "n = 1 (Zr30MgMoO64)", "r²SCAN+rVV10": -32.6, "r²SCAN": -47.7, "PBEsol": -50.1, "LDA": -37.7, "HSE06": -58.6}, {"member": "n = 2 (Zr28Mg2Mo2O64)", "r²SCAN+rVV10": -26.2, "r²SCAN": -40.6, "PBEsol": -43.9, "LDA": -32.2, "HSE06": -50.9}], "agreement": {"margin": 2.0, "all methods": {"on_each_member's_sign": {"agree": 3, "disagree": 0}, "on_each_pair's_order": {"agree": 2, "disagree": 0, "too_close_to_tell": 1}}, "r²SCAN against r²SCAN+rVV10": {"on_each_member's_sign": {"agree": 3, "disagree": 0}, "on_each_pair's_order": {"agree": 2, "disagree": 0, "too_close_to_tell": 1}, "mean_difference": -15.2, "mean_absolute_difference_as_percent_of_the_mean_size": 49.1, "mean_absolute_difference_in_changes_between_members_as_percent_of_their_mean_size": 22.5}, "PBEsol against r²SCAN+rVV10": {"on_each_member's_sign": {"agree": 3, "disagree": 0}, "on_each_pair's_order": {"agree": 2, "disagree": 0, "too_close_to_tell": 1}, "mean_difference": -17.9, "mean_absolute_difference_as_percent_of_the_mean_size": 57.7, "mean_absolute_difference_in_changes_between_members_as_percent_of_their_mean_size": 12.5}, "LDA against r²SCAN+rVV10": {"on_each_member's_sign": {"agree": 3, "disagree": 0}, "on_each_pair's_order": {"agree": 2, "disagree": 0, "too_close_to_tell": 1}, "mean_difference": -5.47, "mean_absolute_difference_as_percent_of_the_mean_size": 17.6, "mean_absolute_difference_in_changes_between_members_as_percent_of_their_mean_size": 11.3}, "HSE06 against r²SCAN+rVV10": {"on_each_member's_sign": {"agree": 3, "disagree": 0}, "on_each_pair's_order": {"agree": 2, "disagree": 0, "too_close_to_tell": 1}, "mean_difference": -26.4, "mean_absolute_difference_as_percent_of_the_mean_size": 85.2, "mean_absolute_difference_in_changes_between_members_as_percent_of_their_mean_size": 47.5}}}, {"quantity": "the tetragonal (P4₂/nmc) phase's energy over the polar phase's, in meV per formula unit", "methods_and_checks": ["DFT, from structures that the learned potential PET-MAD proposed. Each semilocal functional has its own relaxations, and any other method is a single point on those of r²SCAN+rVV10. The nearest checks against measurements follow, for r²SCAN+rVV10. The tetragonal phase's energy over the monoclinic's at 0 K, against the heats of that change in hot HfO2 and ZrO2: 28% too high on 2 values (mark 30%); the change is 98% off. This missed our marks. Whether the dopants with which one lab found a high remanent polarisation (Y, La, Sr, Ba, Nd, Sm and Er) favour polar over monoclinic HfO2, at 6.25%, more than those with a low one (Al, Ga, In, Mg, Co and Ni): 42 of 42 pairs go the right way. This met our marks. The order within either group wasn't tested. Which way HfO2's phases move with more Y, Sr, Ba, Mg or Ce, against experiment: 5 of 6 go the right way. This met our marks. The wrong one is Mg's."], "members": [{"member": "n = 0 (Zr32O64)", "r²SCAN+rVV10": 26.8, "r²SCAN": 30.4, "PBEsol": 26.0, "LDA": 10.1, "HSE06": 31.7, "RPA@r²SCAN": 24.3}, {"member": "n = 1 (Zr30MgMoO64)", "r²SCAN+rVV10": 8.5, "r²SCAN": 10.9, "PBEsol": 10.5, "LDA": -1.7, "HSE06": 9.5}, {"member": "n = 2 (Zr28Mg2Mo2O64)", "r²SCAN+rVV10": -0.1, "r²SCAN": -1.1, "PBEsol": 2.1, "LDA": -1.2, "HSE06": -5.5}], "agreement": {"margin": 2.0, "all methods": {"on_each_member's_sign": {"agree": 1, "disagree": 1, "too_close_to_tell": 1}, "on_each_pair's_order": {"agree": 2, "disagree": 0, "too_close_to_tell": 1}}, "r²SCAN against r²SCAN+rVV10": {"on_each_member's_sign": {"agree": 2, "disagree": 0, "too_close_to_tell": 1}, "on_each_pair's_order": {"agree": 3, "disagree": 0}, "mean_difference": 1.67, "mean_absolute_difference_as_percent_of_the_mean_size": 19.8, "mean_absolute_difference_in_changes_between_members_as_percent_of_their_mean_size": 17.1}, "PBEsol against r²SCAN+rVV10": {"on_each_member's_sign": {"agree": 2, "disagree": 0, "too_close_to_tell": 1}, "on_each_pair's_order": {"agree": 3, "disagree": 0}, "mean_difference": 1.13, "mean_absolute_difference_as_percent_of_the_mean_size": 14.1, "mean_absolute_difference_in_changes_between_members_as_percent_of_their_mean_size": 11.2}, "LDA against r²SCAN+rVV10": {"on_each_member's_sign": {"agree": 1, "disagree": 0, "too_close_to_tell": 2}, "on_each_pair's_order": {"agree": 2, "disagree": 0, "too_close_to_tell": 1}, "mean_difference": -9.33, "mean_absolute_difference_as_percent_of_the_mean_size": 79.1, "mean_absolute_difference_in_changes_between_members_as_percent_of_their_mean_size": 58.0}, "HSE06 against r²SCAN+rVV10": {"on_each_member's_sign": {"agree": 2, "disagree": 0, "too_close_to_tell": 1}, "on_each_pair's_order": {"agree": 3, "disagree": 0}, "mean_difference": 0.167, "mean_absolute_difference_as_percent_of_the_mean_size": 31.9, "mean_absolute_difference_in_changes_between_members_as_percent_of_their_mean_size": 38.3}}}, {"quantity": "the polar phase's gap, in eV", "methods_and_checks": ["DFT, from structures that the learned potential PET-MAD proposed. Each semilocal functional has its own relaxations, and any other method is a single point on those of r²SCAN+rVV10. The gap counts a defect's level. The nearest checks against measurements follow. The HSE06 gap, against a film of Hf0.5Zr0.5O2: 6% too high on 1 value (mark 10%). This met our marks."], "members": [{"member": "n = 0 (Zr32O64)", "r²SCAN+rVV10": 4.4, "r²SCAN": 4.4, "PBEsol": 3.87, "LDA": 3.9, "HSE06": 5.52, "G₀W₀@r²SCAN": 5.76}, {"member": "n = 1 (Zr30MgMoO64)", "r²SCAN+rVV10": 2.1, "r²SCAN": 2.15, "PBEsol": 1.84, "LDA": 1.81, "HSE06": 3.08}, {"member": "n = 2 (Zr28Mg2Mo2O64)", "r²SCAN+rVV10": 2.25, "r²SCAN": 2.28, "PBEsol": 1.97, "LDA": 1.95, "HSE06": 3.24}], "agreement": {"margin": 0.03, "all methods": {"on_each_member's_sign": {"agree": 3, "disagree": 0}, "on_each_pair's_order": {"agree": 3, "disagree": 0}}, "r²SCAN against r²SCAN+rVV10": {"on_each_member's_sign": {"agree": 3, "disagree": 0}, "on_each_pair's_order": {"agree": 3, "disagree": 0}, "mean_difference": 0.0267, "mean_absolute_difference_as_percent_of_the_mean_size": 0.9, "mean_absolute_difference_in_changes_between_members_as_percent_of_their_mean_size": 2.2}, "PBEsol against r²SCAN+rVV10": {"on_each_member's_sign": {"agree": 3, "disagree": 0}, "on_each_pair's_order": {"agree": 3, "disagree": 0}, "mean_difference": -0.357, "mean_absolute_difference_as_percent_of_the_mean_size": 12.2, "mean_absolute_difference_in_changes_between_members_as_percent_of_their_mean_size": 11.7}, "LDA against r²SCAN+rVV10": {"on_each_member's_sign": {"agree": 3, "disagree": 0}, "on_each_pair's_order": {"agree": 3, "disagree": 0}, "mean_difference": -0.363, "mean_absolute_difference_as_percent_of_the_mean_size": 12.5, "mean_absolute_difference_in_changes_between_members_as_percent_of_their_mean_size": 9.1}, "HSE06 against r²SCAN+rVV10": {"on_each_member's_sign": {"agree": 3, "disagree": 0}, "on_each_pair's_order": {"agree": 3, "disagree": 0}, "mean_difference": 1.03, "mean_absolute_difference_as_percent_of_the_mean_size": 35.3, "mean_absolute_difference_in_changes_between_members_as_percent_of_their_mean_size": 6.1}}}, {"quantity": "the barrier to uniform reversal by the tetragonal structure, in meV per formula unit", "methods_and_checks": ["DFT, from structures that the learned potential PET-MAD proposed. Each semilocal functional has its own relaxations, and any other method is a single point on those of r²SCAN+rVV10. A barrier is its top over the starting state, so it leaves out the larger climb from any lower structure on the way. Barriers have no measured values. The nearest checks against measurements follow, for r²SCAN+rVV10. The steepest slope of a uniform reversal's energy against its polarisation, on the route where it's least, against the coercive fields along c of (111) HfO2 films with Ce, Y or Zr: 7.7 times as large on 5 values (mark 50%). This missed our marks. Films switch by nuclei and moving walls."], "members": [{"member": "n = 0 (Zr32O64)", "r²SCAN+rVV10": 42.2, "r²SCAN": 40.8, "PBEsol": 41.5, "LDA": 39.0, "HSE06": 41.1, "RPA@r²SCAN": 45.6}, {"member": "n = 1 (Zr30MgMoO64)", "r²SCAN+rVV10": 28.0, "r²SCAN": 25.1, "PBEsol": 29.0, "LDA": 29.4, "HSE06": 23.3}, {"member": "n = 2 (Zr28Mg2Mo2O64)", "r²SCAN+rVV10": 22.9, "r²SCAN": 19.0, "PBEsol": 24.8, "LDA": 26.0, "HSE06": 16.4}], "agreement": {"margin": 2.0, "all methods": {"on_each_member's_sign": {"agree": 3, "disagree": 0}, "on_each_pair's_order": {"agree": 3, "disagree": 0}}, "r²SCAN against r²SCAN+rVV10": {"on_each_member's_sign": {"agree": 3, "disagree": 0}, "on_each_pair's_order": {"agree": 3, "disagree": 0}, "mean_difference": -2.73, "mean_absolute_difference_as_percent_of_the_mean_size": 8.8, "mean_absolute_difference_in_changes_between_members_as_percent_of_their_mean_size": 13.0}, "PBEsol against r²SCAN+rVV10": {"on_each_member's_sign": {"agree": 3, "disagree": 0}, "on_each_pair's_order": {"agree": 3, "disagree": 0}, "mean_difference": 0.733, "mean_absolute_difference_as_percent_of_the_mean_size": 3.9, "mean_absolute_difference_in_changes_between_members_as_percent_of_their_mean_size": 13.5}, "LDA against r²SCAN+rVV10": {"on_each_member's_sign": {"agree": 3, "disagree": 0}, "on_each_pair's_order": {"agree": 3, "disagree": 0}, "mean_difference": 0.433, "mean_absolute_difference_as_percent_of_the_mean_size": 8.3, "mean_absolute_difference_in_changes_between_members_as_percent_of_their_mean_size": 32.6}, "HSE06 against r²SCAN+rVV10": {"on_each_member's_sign": {"agree": 3, "disagree": 0}, "on_each_pair's_order": {"agree": 3, "disagree": 0}, "mean_difference": -4.1, "mean_absolute_difference_as_percent_of_the_mean_size": 13.2, "mean_absolute_difference_in_changes_between_members_as_percent_of_their_mean_size": 28.0}}}, {"quantity": "the barrier to uniform reversal across the cation planes, in meV per formula unit", "methods_and_checks": ["DFT, from structures that the learned potential PET-MAD proposed. Each semilocal functional has its own relaxations, and any other method is a single point on those of r²SCAN+rVV10. A barrier is its top over the starting state, so it leaves out the larger climb from any lower structure on the way. Barriers have no measured values. The nearest checks against measurements follow, for r²SCAN+rVV10. The steepest slope of a uniform reversal's energy against its polarisation, on the route where it's least, against the coercive fields along c of (111) HfO2 films with Ce, Y or Zr: 7.7 times as large on 5 values (mark 50%). This missed our marks. Films switch by nuclei and moving walls."], "members": [{"member": "n = 0 (Zr32O64)", "r²SCAN+rVV10": 129.1, "r²SCAN": 142.4, "PBEsol": 134.8, "LDA": 130.7, "HSE06": 163.8, "RPA@r²SCAN": 144.0}, {"member": "n = 1 (Zr30MgMoO64)", "r²SCAN+rVV10": 125.1, "r²SCAN": 138.2, "PBEsol": 130.2, "LDA": 126.4, "HSE06": 157.9}, {"member": "n = 2 (Zr28Mg2Mo2O64)", "r²SCAN+rVV10": 110.8, "r²SCAN": 123.3, "PBEsol": 115.7, "LDA": 112.3, "HSE06": 141.5}], "agreement": {"margin": 2.0, "all methods": {"on_each_member's_sign": {"agree": 3, "disagree": 0}, "on_each_pair's_order": {"agree": 3, "disagree": 0}}, "r²SCAN against r²SCAN+rVV10": {"on_each_member's_sign": {"agree": 3, "disagree": 0}, "on_each_pair's_order": {"agree": 3, "disagree": 0}, "mean_difference": 13.0, "mean_absolute_difference_as_percent_of_the_mean_size": 10.7, "mean_absolute_difference_in_changes_between_members_as_percent_of_their_mean_size": 4.4}, "PBEsol against r²SCAN+rVV10": {"on_each_member's_sign": {"agree": 3, "disagree": 0}, "on_each_pair's_order": {"agree": 3, "disagree": 0}, "mean_difference": 5.23, "mean_absolute_difference_as_percent_of_the_mean_size": 4.3, "mean_absolute_difference_in_changes_between_members_as_percent_of_their_mean_size": 4.4}, "LDA against r²SCAN+rVV10": {"on_each_member's_sign": {"agree": 3, "disagree": 0}, "on_each_pair's_order": {"agree": 3, "disagree": 0}, "mean_difference": 1.47, "mean_absolute_difference_as_percent_of_the_mean_size": 1.2, "mean_absolute_difference_in_changes_between_members_as_percent_of_their_mean_size": 1.6}, "HSE06 against r²SCAN+rVV10": {"on_each_member's_sign": {"agree": 3, "disagree": 0}, "on_each_pair's_order": {"agree": 3, "disagree": 0}, "mean_difference": 32.7, "mean_absolute_difference_as_percent_of_the_mean_size": 26.9, "mean_absolute_difference_in_changes_between_members_as_percent_of_their_mean_size": 21.9}}}, {"quantity": "the barrier on the lowest free path found, in meV per formula unit", "methods_and_checks": ["DFT, from structures that the learned potential PET-MAD proposed. Each semilocal functional has its own relaxations, and any other method is a single point on those of r²SCAN+rVV10. A barrier is its top over the starting state, so it leaves out the larger climb from any lower structure on the way. On a free path the rows of atoms needn't reverse in step, so its barrier depends on the cell's size. The main method is r²SCAN+rVV10. The other methods have only the saddle that is highest in the main one. Barriers have no measured values. The nearest checks against measurements follow, for r²SCAN+rVV10. The steepest slope of a uniform reversal's energy against its polarisation, on the route where it's least, against the coercive fields along c of (111) HfO2 films with Ce, Y or Zr: 7.7 times as large on 5 values (mark 50%). This missed our marks. Films switch by nuclei and moving walls."], "members": [{"member": "n = 0 (Zr32O64)", "note": "Its rows are in step at its top.", "r²SCAN+rVV10": 42.2, "r²SCAN": 40.8, "PBEsol": 41.6, "LDA": 38.3, "HSE06": 40.9}, {"member": "n = 1 (Zr30MgMoO64)", "note": "Its own record lists a doubt. On the free path HSE06 has only a point at the r²SCAN+rVV10 top, and is much lower there. Its own top may lie elsewhere on that path and be higher.", "r²SCAN+rVV10": 21.3, "r²SCAN": 18.1, "PBEsol": 21.7, "LDA": 22.5, "HSE06": 14.2}, {"member": "n = 2 (Zr28Mg2Mo2O64)", "note": "Its own record lists a doubt. On the free path HSE06 has only a point at the r²SCAN+rVV10 top, and is much lower there. Its own top may lie elsewhere on that path and be higher. The free path's top lies at 0.25 eV a cell in PET-MAD and 0.57 in r²SCAN+rVV10, where an atom has moved 0.25 Å from the path. So the search is a poor guide here, and it wasn't tested that this saddle still joins the two states.", "r²SCAN+rVV10": 17.7, "r²SCAN": 10.3, "PBEsol": 19.2, "LDA": 28.5, "HSE06": 4.7}], "agreement": {"margin": 2.0, "all methods": {"on_each_member's_sign": {"agree": 3, "disagree": 0}, "on_each_pair's_order": {"agree": 2, "disagree": 1}}, "r²SCAN against r²SCAN+rVV10": {"on_each_member's_sign": {"agree": 3, "disagree": 0}, "on_each_pair's_order": {"agree": 3, "disagree": 0}, "mean_difference": -4.0, "mean_absolute_difference_as_percent_of_the_mean_size": 14.8, "mean_absolute_difference_in_changes_between_members_as_percent_of_their_mean_size": 24.5}, "PBEsol against r²SCAN+rVV10": {"on_each_member's_sign": {"agree": 3, "disagree": 0}, "on_each_pair's_order": {"agree": 3, "disagree": 0}, "mean_difference": 0.433, "mean_absolute_difference_as_percent_of_the_mean_size": 3.1, "mean_absolute_difference_in_changes_between_members_as_percent_of_their_mean_size": 8.6}, "LDA against r²SCAN+rVV10": {"on_each_member's_sign": {"agree": 3, "disagree": 0}, "on_each_pair's_order": {"agree": 2, "disagree": 1}, "mean_difference": 2.7, "mean_absolute_difference_as_percent_of_the_mean_size": 19.6, "mean_absolute_difference_in_changes_between_members_as_percent_of_their_mean_size": 60.0}, "HSE06 against r²SCAN+rVV10": {"on_each_member's_sign": {"agree": 3, "disagree": 0}, "on_each_pair's_order": {"agree": 3, "disagree": 0}, "mean_difference": -7.13, "mean_absolute_difference_as_percent_of_the_mean_size": 26.4, "mean_absolute_difference_in_changes_between_members_as_percent_of_their_mean_size": 47.8}}}, {"quantity": "the polarisation that reverses by the tetragonal structure, in μC/cm²", "methods_and_checks": ["DFT, from structures that the learned potential PET-MAD proposed. Each semilocal functional has its own relaxations, and any other method is a single point on those of r²SCAN+rVV10. The nearest checks against measurements follow, for r²SCAN+rVV10. The polarisation by the tetragonal route, against spontaneous ones inferred from Y-doped HfO2 films: 12% off on 3 values (mark 20%). This met our marks. That polarisation, against √3 times the remanent one of (111) HfO2 films with Ce, Y or Zr: 2.1 times as large on 5 values (mark 20%); the changes are 46% off; 2 of 2 go the right way. This missed our marks. A remanent value counts only the part of a film that is polar and switches."], "members": [{"member": "n = 0 (Zr32O64)", "r²SCAN+rVV10": 53.7, "r²SCAN": 51.7, "PBEsol": 54.5, "LDA": 56.4}, {"member": "n = 1 (Zr30MgMoO64)", "r²SCAN+rVV10": 52.6, "r²SCAN": 49.5, "PBEsol": 53.3, "LDA": 56.0}, {"member": "n = 2 (Zr28Mg2Mo2O64)", "r²SCAN+rVV10": 52.8, "r²SCAN": 49.3, "PBEsol": 53.5, "LDA": 56.4}], "agreement": {"margin": 0.3, "all methods": {"on_each_member's_sign": {"agree": 3, "disagree": 0}, "on_each_pair's_order": {"agree": 1, "disagree": 0, "too_close_to_tell": 2}}, "r²SCAN against r²SCAN+rVV10": {"on_each_member's_sign": {"agree": 3, "disagree": 0}, "on_each_pair's_order": {"agree": 2, "disagree": 0, "too_close_to_tell": 1}, "mean_difference": -2.87, "mean_absolute_difference_as_percent_of_the_mean_size": 5.4, "mean_absolute_difference_in_changes_between_members_as_percent_of_their_mean_size": 136.4}, "PBEsol against r²SCAN+rVV10": {"on_each_member's_sign": {"agree": 3, "disagree": 0}, "on_each_pair's_order": {"agree": 2, "disagree": 0, "too_close_to_tell": 1}, "mean_difference": 0.733, "mean_absolute_difference_as_percent_of_the_mean_size": 1.4, "mean_absolute_difference_in_changes_between_members_as_percent_of_their_mean_size": 9.1}, "LDA against r²SCAN+rVV10": {"on_each_member's_sign": {"agree": 3, "disagree": 0}, "on_each_pair's_order": {"agree": 1, "disagree": 0, "too_close_to_tell": 2}, "mean_difference": 3.23, "mean_absolute_difference_as_percent_of_the_mean_size": 6.1, "mean_absolute_difference_in_changes_between_members_as_percent_of_their_mean_size": 81.8}}}, {"quantity": "the polarisation that reverses across the cation planes, in μC/cm²", "methods_and_checks": ["DFT, from structures that the learned potential PET-MAD proposed. Each semilocal functional has its own relaxations, and any other method is a single point on those of r²SCAN+rVV10. The nearest checks against measurements follow, for r²SCAN+rVV10. The polarisation by the tetragonal route, against spontaneous ones inferred from Y-doped HfO2 films: 12% off on 3 values (mark 20%). This met our marks. That polarisation, against √3 times the remanent one of (111) HfO2 films with Ce, Y or Zr: 2.1 times as large on 5 values (mark 20%); the changes are 46% off; 2 of 2 go the right way. This missed our marks. A remanent value counts only the part of a film that is polar and switches."], "members": [{"member": "n = 0 (Zr32O64)", "r²SCAN+rVV10": 66.5, "r²SCAN": 67.8, "PBEsol": 66.2, "LDA": 66.1}, {"member": "n = 1 (Zr30MgMoO64)", "r²SCAN+rVV10": 68.1, "r²SCAN": 70.8, "PBEsol": 67.9, "LDA": 67.2}, {"member": "n = 2 (Zr28Mg2Mo2O64)", "r²SCAN+rVV10": 68.5, "r²SCAN": 71.4, "PBEsol": 68.3, "LDA": 67.4}], "agreement": {"margin": 0.3, "all methods": {"on_each_member's_sign": {"agree": 3, "disagree": 0}, "on_each_pair's_order": {"agree": 2, "disagree": 0, "too_close_to_tell": 1}}, "r²SCAN against r²SCAN+rVV10": {"on_each_member's_sign": {"agree": 3, "disagree": 0}, "on_each_pair's_order": {"agree": 3, "disagree": 0}, "mean_difference": 2.3, "mean_absolute_difference_as_percent_of_the_mean_size": 3.4, "mean_absolute_difference_in_changes_between_members_as_percent_of_their_mean_size": 80.0}, "PBEsol against r²SCAN+rVV10": {"on_each_member's_sign": {"agree": 3, "disagree": 0}, "on_each_pair's_order": {"agree": 3, "disagree": 0}, "mean_difference": -0.233, "mean_absolute_difference_as_percent_of_the_mean_size": 0.3, "mean_absolute_difference_in_changes_between_members_as_percent_of_their_mean_size": 5.0}, "LDA against r²SCAN+rVV10": {"on_each_member's_sign": {"agree": 3, "disagree": 0}, "on_each_pair's_order": {"agree": 2, "disagree": 0, "too_close_to_tell": 1}, "mean_difference": -0.8, "mean_absolute_difference_as_percent_of_the_mean_size": 1.2, "mean_absolute_difference_in_changes_between_members_as_percent_of_their_mean_size": 35.0}}}]}